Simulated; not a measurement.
{"what": "The least recoil energy that knocks Cl off a surface, as in sputtering and in the ion step of plasma atomic layer etching", "surface": "Si(111), with one H on each top Si atom, then modified (added HCl: 2 in the cell, or 1.7 per nm²)", "kick": "It's given to the Cl atom, along the outward normal.", "series": "Other records change the material, its ending, the modifier, its coverage, the kicked atoms or the angle.", "method": "Born–Oppenheimer molecular dynamics in plane-wave PAW DFT, with r²SCAN in VASP, a cutoff of 400 eV and no dipole correction. It has a shifted 2×2 mesh, Gaussian smearing of 0.08 eV, whose free energy it follows, and the PAW files Cl, H and Si.", "search": "The kicked atoms are given one common velocity, and the rest start still, at 0 K. Velocity Verlet moves them on VASP's forces, with no thermostat and a time step that keeps each move under about 0.1 Å. As bonds stretch, the electrons are solved again from spin-polarised starts, and a lower state is taken. A trial near the threshold then goes back to about where that state became the lower. The energy that it still gains is added to the outward motion of the kicked atoms and their ligands. A trial ends once the leading atom has turned back, or has come clear, with whatever it carries, by 2.5 Å more than the covalent radii's sum and at least 4 Å, or by 0.8 Å less once it's over the whole slab and pulled by under 0.2 eV/Å. One that does neither in 1.6 ps or 700 steps, or that nears the slab's next image, counts as not leaving. One that is clear counts as leaving if it has energy to spare. That is its kinetic energy along the normal, less the binding that remains and the numerical drift of the total energy, of which a hot molecule, or one with atoms that weren't kicked, is charged only its rise's share. The binding comes from the slab and the fragment calculated apart, each neutral and as it stands. Kicks are tried until one that takes it off and one that doesn't lie within 6%. That assumes that a stronger kick never does less, which can fail where the atom runs into others or can take them with it. Where that seemed likely, a weaker kick was tried too.", "limits": "This is one site and one direction, and counts only the first flight. What leaves is taken to be neutral, and the electrons stay in their lowest state that was found. Their total spin is free to change, which a real flight may be too quick for, and would then cost more. There are no vibrations, which would spread the threshold, and no spin–orbit coupling, which would lower it for a heavy open-shell atom. It isn't the ion energy at which sputtering begins, since an ion passes on only part of its energy, and that has to be turned outwards.", "check_against_measurements": "Three thresholds in r²SCAN were checked against electron-beam damage. A threshold's largest part is the energy to free an atom, which was checked by 24 elements' cohesive energies, without zero-point or spin–orbit terms. In r²SCAN those are a mean of 0.36 eV (6%) off, and the differences between elements 0.51 eV (25%), of which 94% have the right sign. The three thresholds meet the marks that were set beforehand, but those differences miss theirs, of 20%, so a comparison between elemental solids is rough. Its bonds to other elements weren't checked.", "slab": "Cl₂H₂₀Si₅₄, over 115 Å². The slab was cut from the bulk crystal, with 3 bilayers and an H-capped back. The lowest bilayer and its H are held. The modified layer is the lowest, in r²SCAN+rVV10 in our DFT code, of those that learned potentials proposed after 3,725 trial structures. A plasma leaves a layer that is less ordered, and often thicker. Its lattice is r²SCAN+rVV10's, from our DFT code. Its free atoms were relaxed in r²SCAN in VASP, to a largest force of 0.03 eV/Å.", "threshold_in_r²SCAN": {"eV": 4.79, "between_eV": [4.655, 4.911], "found": "where the spare energy vanishes, by interpolation", "the_Cl_leaves_just_above_it_as": "Cl", "ratio_to_the_frozen_removal_energy": 1.15}, "the_kicked_atoms": {"about": "In r²SCAN, before the kick. Bonds are judged by distance, up to 1.25 times the covalent radii's sum, but none is counted between a compound's cations, and only one for an H on a non-metal. Bader's charges scatter by about 0.1 e between like atoms, and divide a bond between the host's own atoms unreliably.", "kicked_mass_Da": 35.5, "depth_of_the_Cl_under_the_highest_atom_Å": 0.26, "bonds_to_the_rest_Å": {"Cl–Si": [2.08]}, "Bader_charges_e": {"the_kicked_Cl": -0.75, "mean_of_the_atoms_that_hold_it": {"Si": 0.45}}, "the_slab's_gap_on_these_k_points_eV": 1.53}, "frozen_removal_energy": {"about": "The energy to take the kicked atoms far away with every atom frozen, theirs and the slab's, as single points on the r²SCAN structure. The slab and the free atoms are each neutral, and each the lowest that a few starting spins led to. The other methods start from r²SCAN's electronic states, and only rVV10 has long-range dispersion. Nothing relaxes, so it's more than a desorption energy.", "eV": {"r²SCAN": 4.16, "r²SCAN+rVV10": 4.27, "PBEsol": 4.42, "RPBE": 3.9, "HSE06": 4.16}, "the_methods": "agree that it costs energy", "spread_eV": 0.52, "spread_%_of_r²SCAN's": 12.6, "moments_in_r²SCAN_μB": {"free Cl": 1, "the slab that is left": 1.0}}, "trials_in_r²SCAN": [{"kick_eV": 4.655, "outcome": "Cl comes clear, but would fall back", "after_fs": 116, "steps_calculated": 54, "highest_rise_Å": 2.82, "kinetic_energy_along_the_normal_eV": 0.27, "binding_that_remains_eV": 0.4, "spare_eV": -0.17, "gained_by_changes_of_spin_state_eV": 0.01, "drift_of_the_total_energy_%_of_the_kick": 0.8}, {"kick_eV": 4.911, "outcome": "Cl leaves", "after_fs": 100, "steps_calculated": 47, "highest_rise_Å": 2.87, "kinetic_energy_along_the_normal_eV": 0.57, "binding_that_remains_eV": 0.38, "spare_eV": 0.16, "gained_by_changes_of_spin_state_eV": 0.01, "drift_of_the_total_energy_%_of_the_kick": 0.6}, {"kick_eV": 6.12, "outcome": "Cl leaves", "after_fs": 68, "steps_calculated": 34, "highest_rise_Å": 2.81, "kinetic_energy_along_the_normal_eV": 1.96, "binding_that_remains_eV": 0.37, "spare_eV": 1.55, "gained_by_changes_of_spin_state_eV": 0.01, "drift_of_the_total_energy_%_of_the_kick": 0.7}], "the_slowest_flight_that_left": {"about": "In r²SCAN, after the kick of 4.911 eV. The rise, the kinetic energy and the pull are along the normal, for the centre of mass of the kicked atoms with any ligands that hung on them, less any that have broken away. Their moment is that within the PAW spheres, which hold only part of it.", "columns": ["fs", "rise_Å", "kinetic_energy_eV", "the_cell's_potential_energy_eV", "pull_back_eV_per_Å", "moment_μB"], "rows": [[10.28, 0.51, 3.95, 0.94, 2.64, 0.0], [22.83, 1.04, 2.63, 2.12, 2.27, 0.0], [38.23, 1.55, 1.6, 3.1, 1.73, 0.0], [55.83, 2.01, 0.97, 3.77, 0.98, 0.36], [80.03, 2.51, 0.66, 4.11, 0.37, 0.45]], "hardest_pull_eV_per_Å": 2.64, "at_a_rise_of_Å": 0.51, "as_Cl_comes_clear": {"angle_from_the_normal_deg": 1, "kinetic_energy_of_its_sideways_motion_eV": 0.0, "kinetic_energy_of_the_slab_eV": 0.22, "largest_move_of_an_atom_of_the_slab_Å": 0.32}}, "least_energy_of_a_particle_that_could_give_the_kick": {"about": "By the kinematics of one elastic head-on collision, from the r²SCAN threshold. They hold only for one direct hit from behind the atom, as by an electron that has crossed a thin foil, and aren't thresholds for a plasma's ions.", "an_ion_eV": {"He": 13.1, "Ne": 5.18, "Ar": 4.81, "Kr": 5.73, "Xe": 7.15}, "an_electron_keV": 72.3}, "tests_of_the_method": {"The frozen removal energy in r²SCAN on a Γ-centred 3×3 mesh": {"eV": 4.16, "difference_eV": 0.0, "difference_%": 0.0}}, "structure": {"about": "In Å, with atoms counted from 0.", "cell": [[11.531, 0.0, 0.0], [-5.766, 9.986, 0.0], [0.0, 0.0, 24.8]], "symbols": ["Si", "Si", "Si", "Si", "Si", "Si", "Si", "Si", "Si", "Si", "Si", "Si", "Si", "Si", "Si", "Si", "Si", "Si", "H", "H", "H", "H", "H", "H", "H", "H", "H", "Si", "Si", "Si", "Si", "Si", "Si", "Si", "Si", "Si", "Si", "Si", "Si", "Si", "Si", "Si", "Si", "Si", "Si", "Si", "Si", "Si", "Si", "Si", "Si", "Si", "Si", "Si", "Si", "Si", "Si", "Si", "Si", "Si", "Si", "Si", "Si", "H", "H", "H", "H", "Cl", "H", "H", "H", "H", "Cl", "H", "H", "H"], "positions": [[1.922, 7.767, 3.496], [5.766, 1.11, 3.496], [3.844, 4.438, 3.496], [5.766, 7.767, 3.496], [9.609, 1.11, 3.496], [7.687, 4.438, 3.496], [-1.922, 7.767, 3.496], [1.922, 1.11, 3.496], [0.0, 4.438, 3.496], [0.0, 6.658, 4.28], [3.844, 0.0, 4.28], [1.922, 3.329, 4.28], [3.844, 6.658, 4.28], [7.687, 0.0, 4.28], [5.766, 3.329, 4.28], [-3.844, 6.658, 4.28], [0.0, 0.0, 4.28], [-1.922, 3.329, 4.28], [1.922, 7.767, 2.0], [5.766, 1.11, 2.0], [3.844, 4.438, 2.0], [5.766, 7.767, 2.0], [9.609, 1.11, 2.0], [7.687, 4.438, 2.0], [-1.922, 7.767, 2.0], [1.922, 1.11, 2.0], [0.0, 4.438, 2.0], [3.847, 6.658, 6.631], [7.672, 0.007, 6.645], [5.769, 3.332, 6.631], [-3.86, 6.668, 6.613], [-5.763, 9.983, 6.63], [-1.919, 3.327, 6.622], [0.003, 6.661, 6.623], [3.845, -0.006, 6.633], [1.936, 3.323, 6.625], [1.922, 5.542, 7.398], [-0.012, 8.862, 7.443], [3.855, 2.214, 7.422], [5.772, 5.547, 7.426], [3.835, 8.883, 7.406], [7.696, 2.238, 7.43], [-1.939, 5.558, 7.35], [-3.839, 8.871, 7.427], [0.008, 2.221, 7.396], [5.782, 5.566, 9.781], [3.823, 8.88, 9.752], [7.726, 2.277, 9.787], [-2.654, 5.978, 11.902], [-3.855, 8.866, 9.779], [0.038, 2.195, 9.736], [1.953, 5.547, 9.739], [-0.019, 8.818, 9.803], [3.874, 2.194, 9.777], [3.862, 4.438, 10.479], [1.928, 7.749, 10.547], [5.814, 1.088, 10.528], [7.475, 4.37, 10.883], [5.734, 7.789, 10.542], [9.632, 1.12, 10.495], [0.223, 4.31, 10.679], [-1.974, 8.001, 10.881], [1.934, 1.091, 10.519], [-1.996, 5.592, 8.839], [-1.654, 5.404, 12.835], [-1.946, 8.851, 12.114], [6.762, 3.916, 12.118], [3.784, 4.482, 12.561], [-3.863, 11.086, 12.009], [0.468, 4.165, 12.136], [1.946, 7.731, 12.038], [0.045, 11.081, 12.019], [9.649, 1.129, 12.578], [5.697, 7.81, 12.031], [-1.045, 5.048, 10.481], [-3.718, 6.587, 12.762]], "held_atoms": [0, 1, 2, 3, 4, 5, 6, 7, 8, 9, 10, 11, 12, 13, 14, 15, 16, 17, 18, 19, 20, 21, 22, 23, 24, 25, 26], "kicked_atoms": [72], "direction_of_the_kick": [0, 0, 1], "moves_of_over_0.2_Å_by_the_end_of_the_trial_at_4.911_eV": {"Si 41": [0.03, -0.02, 0.2], "Si 44": [-0.03, -0.02, 0.21], "Si 46": [0.0, 0.05, 0.22], "Si 47": [0.05, -0.04, 0.23], "Si 50": [-0.05, -0.03, 0.24], "Si 59": [0.0, -0.01, 0.32], "Cl 72": [-0.02, 0.01, 2.87]}}, "run_times": ["r²SCAN relaxation in VASP (76 atoms): 311 s on 32 vCPUs (AMD EPYC).", "single point in VASP (r²SCAN), 7 runs (75 to 76 atoms): 56 to 304 s each on 32 vCPUs (AMD EPYC, Intel Xeon).", "single points of a free atom or molecule in VASP, in several spin states (r²SCAN) (1 atoms): 31 s on 16 vCPUs (AMD EPYC).", "a leg of a r²SCAN trajectory in VASP, 4 runs (76 atoms): 764 to 4,709 s each on 32 vCPUs (AMD EPYC, Intel Xeon).", "single points in VASP (r²SCAN, r²SCAN+rVV10, PBEsol, RPBE), 2 runs (75 to 76 atoms): 119 to 206 s each on 32 vCPUs (AMD EPYC, Intel Xeon).", "single points of a free atom or molecule in VASP, in several spin states (r²SCAN, r²SCAN+rVV10, PBEsol, RPBE) (1 atoms): 41 s on 16 vCPUs (AMD EPYC).", "r²SCAN single point in VASP, with Bader's charges by critic2 (76 atoms): 176 s on 32 vCPUs (Intel Xeon).", "single points in VASP (r²SCAN, HSE06), 2 runs (75 to 76 atoms): 750 to 1,699 s each on 32 vCPUs (Intel Xeon).", "single points of a free atom or molecule in VASP, in several spin states (r²SCAN, HSE06) (1 atoms): 42 s on 16 vCPUs (Intel Xeon)."]}